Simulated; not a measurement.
{"formula": "Li6NBr3", "space_group": "Ibca", "property": "point defect", "of": {"defect": "interstitial Br"}, "method": {"name": "HSE06 supercell at one k-point, with the atoms held where r²SCAN left them after a search in PBEsol, and corrected for its size", "program": "VASP 6.6.1, with our DFT code for the band gap and the permittivities, and pydefect 0.10.1 for the correction"}, "notes": ["Charges from +1 to −1 were calculated, in a supercell of 80 atoms whose images lie 11.4 Å apart. There, at one mean-value k-point, away from Γ, VASP relaxed twelve defect structures with PBEsol, and then, with r²SCAN, the best at each charge that the defect held. A relaxation stops, often at its first step in the second functional, once it is predicted to gain under 4 meV more in the first or 8 meV in the second, and that gain is counted. One that runs out of steps may have up to 50 meV left. The size correction (after Kumagai and Oba) uses a static permittivity of 8.0 to 8.2 by axis.", "Each charge's spin was chosen at a k-point that splits degenerate levels, and in PBEsol unless another came close there, so a higher one may be the true one. Only its likeliest places were calculated, so a lower one may have been missed. Only the nearest neighbours are listed, so longer bonds may be left out.", "The remaining notes are on the crystal's structure and ground state.", "The gap in r²SCAN is typically 20 to 30% too narrow, by our tests."], "caution": "Some of these results are doubtful; see the notes after them.", "values": {"host_band_gap_eV": 3.49, "stable_charges": [1, 0, -1], "transition_levels": [{"charges": "+1/0", "above_valence_band_eV": 1.17, "below_conduction_band_eV": 2.32}, {"charges": "0/-1", "above_valence_band_eV": 1.18, "below_conduction_band_eV": 2.3}]}, "structure": {"cell": {"a": 11.409, "b": 11.508, "c": 22.569}, "sites": [["Li", "16f", 0.0649, 0.1058, 0.0578], ["Li", "16f", 0.1066, 0.1114, 0.4646], ["Li", "16f", 0.1123, 0.0667, 0.9465], ["Li", "16f", 0.1358, 0.142, 0.2191], ["Li", "16f", 0.1462, 0.1792, 0.8067], ["Li", "16f", 0.1839, 0.1442, 0.6934], ["N", "8a", 0, 0, 0], ["N", "8b", 0.25, 0.25, 0.25], ["Br", "8c", 0.4713, 0, 0.25], ["Br", "8d", 0.25, 0.2306, 0], ["Br", "8e", 0, 0.25, 0.1368], ["Br", "8e", 0, 0.25, 0.3857], ["Br", "16f", 0.231, 0.0102, 0.127]], "relaxed_in": "r²SCAN", "starting_structure": "a calculated one from the Materials Project"}, "ground_state": {"method": "r²SCAN", "program": "our DFT code", "energy_above_hull_meV_per_atom": 8, "magnetic_order": "none"}, "notes_on_the_results": {"notes": ["VASP then ran HSE06 on three of the defect's structures and on the perfect cell, with the atoms held. Those are the states that were stable in r²SCAN or might become so, and the hybrid hasn't tested any other charge. The valence-band top is the perfect cell's highest level, moved by r²SCAN's step from its k-point to the true top, and the gap of 3.5 eV is HSE06's by our DFT code.", "As the Fermi level rises through the gap, the defect's charge goes from +1 to 0, then −1. (+1/0) lies 1.17 eV above the valence-band top and 2.32 eV below the conduction-band bottom. (0/−1) lies 1.18 eV above the valence-band top and 2.30 eV below the conduction-band bottom.", "Counting from the valence-band top, the study from r²SCAN's energies, in the same gap, has (+1/0) at 1.07 eV; (0/−1) at 1.22 eV.", "At a charge of −1, it has 5 Li at 2.48 to 2.94 Å, and one Br atom has moved 1.4 Å away from it. At a charge of 0, with one unpaired electron and 81% of the atoms' spin on one N, it has 4 Li at 2.38 to 2.64 Å and 1 N at 2.77 Å, and one Li atom has moved 1.3 Å away from it. At a charge of +1, it has 1 N at 1.95 Å, and one Li atom has moved 1.6 Å away from it.", "The charge 0 is stable by only 0.01 eV, which is within this method's error, so it may not be stable at all. HSE06 often makes so wide a gap too narrow, by a few tenths of an eV or, in the widest, by over 2 eV, so levels may lie further from one edge or both than is given, and one just inside the true gap may be missed."], "on_the_method": {"known_error": "This sort of defect wasn't checked systematically, but donors' levels deeper than 0.1 eV were 0.3 eV from measured ones on average, and anion vacancies' 0.5 eV."}}, "run_times": {"this_property": ["Our DFT code, r²SCAN single point (80 atoms, 9 k-points): 12 s on 16 vCPUs (AMD EPYC).", "Our DFT code, HSE06 single point (80 atoms, 4 k-points): 5.3 min on 32 vCPUs (AMD EPYC).", "Our DFT code, r²SCAN single point with band energies (80 atoms, 16 k-points, bands at 4 k-points): 20 s on 16 vCPUs (AMD EPYC).", "Our DFT code, r²SCAN DFPT Γ-point phonons, permittivity and Born charges with their ground state (80 atoms, 16 k-points, further k-points of its own for the field's response): 9.6 min on 16 vCPUs (AMD EPYC).", "pydefect, finite-size charge corrections, 14 runs: 2 to 3 s each on 4 vCPUs (AMD EPYC), summing to 33 s.", "Its runs, timed or not, include those on the perfect crystal, and the semilocal search for the defect's structures."]}}